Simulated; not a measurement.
{"formula": "MgPd6Ag3", "space_group": "P2_1/m", "property": "Bader charges", "method": {"name": "r²SCAN, with Bader's analysis of the density", "program": "our DFT code", "known_error": "In our tests on over 100 crystals, our DFT code's and VASP's mean charges of an element differed by 0.01 e in the median, and by about 0.3 e at most, in perchlorates, where our DFT code's match a calculation with all the electrons."}, "notes": ["Sites are numbered by element in the order of the structure's list, and are given only where an element's atoms differ by 0.05 e or more.", "A Bader charge is not an oxidation state: in a salt it's usually smaller, and in an alloy it also counts how the atoms share the space.", "Our own script averages the atoms' charges, and gives any maximum of the density on a bond between two like atoms of a non-metal or metalloid to those atoms.", "Electrons between the atoms, as in an electride, count as an atom's unless the density has a maximum there."], "structure": {"cell": {"a": 8.833, "b": 3.994, "c": 8.899, "beta": 90.67}, "sites": [["Mg", "2e", 0.0579, 0.25, 0.386], ["Pd", "2e", 0.1384, 0.25, 0.6908], ["Pd", "2e", 0.349, 0.25, 0.2978], ["Pd", "2e", 0.5496, 0.25, 0.9], ["Pd", "2e", 0.7619, 0.25, 0.5049], ["Pd", "2e", 0.848, 0.25, 0.8034], ["Pd", "2e", 0.9534, 0.25, 0.1013], ["Ag", "2e", 0.2491, 0.25, 0.9978], ["Ag", "2e", 0.4468, 0.25, 0.5978], ["Ag", "2e", 0.6544, 0.25, 0.2035]], "relaxed_in": "r²SCAN", "starting_structure": "a calculated one from the Alexandria database"}, "values": {"mean_charges_e": {"Mg": 1.6, "Pd": -0.33, "Ag": 0.13}, "charges_of_unlike_sites_e": {"Pd1": -0.55, "Pd2": -0.24, "Pd3": -0.13, "Pd4": -0.54, "Pd5": -0.29, "Pd6": -0.24}, "mean_basin_volumes_Å3": {"Mg": 5.4, "Pd": 17.5, "Ag": 15.6}}, "ground_state": {"method": "r²SCAN", "program": "our DFT code", "energy_above_hull_meV_per_atom": 21, "magnetic_order": "none"}, "run_times": {"this_property": ["Our DFT code, r²SCAN single point with Bader charges (20 atoms, 300 k-points): 73 s on 16 vCPUs (Intel Xeon)."]}}